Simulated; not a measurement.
{"formula": "V2O5", "space_group": "Cc", "property": "spin–orbit splittings at the band edges", "method": {"name": "r²SCAN with spin–orbit coupling", "program": "dft", "known_error": "In our tests on 11 semiconductors with no atom heavier than tellurium, r²SCAN's split-off energies were typically 5% under the measured ones (in Carrier and Wei, arXiv:cond-mat/0403409), while its gaps are usually too narrow, and its spin splittings have had only one test against measurement (Sakano et al., arXiv:1205.3005)."}, "notes": ["The bands, and so the gap, were made self-consistent with spin–orbit coupling, with no atom moved.", "Coordinates of k are in the reciprocal axes of the conventional cell.", "The remaining notes are on the crystal's structure and ground state.", "The gap in r²SCAN is typically 20 to 30% too narrow, by our tests."], "caution": "The crystal's structure or ground state is in some doubt; see the notes after the results.", "values": {"r²SCAN_gap_without_the_coupling_eV": 1.9, "r²SCAN_gap_with_the_coupling_eV": 1.9, "valence_top_at": "zone-boundary point k = (0.5, 0.5, −0.5)", "conduction_bottom_at": "Γ", "valence_spin_splitting_meV": 0, "valence_spin_splitting_coefficient_α_eV_Å": "under 0.05", "conduction_spin_splitting_meV": 0, "conduction_spin_splitting_coefficient_α_eV_Å": "under 0.05"}, "measured": ["Measured on V2O5 (Pmmn): band gap 2.2 eV (indirect).", "Measured on V2O5 (Pmmn): band gap 2.24 eV (single crystal).", "Measured on V2O5 (orthorhombic alpha-V2O5, Pmmn): optical gap 2.47 eV (powder, UV-Vis absorption)."], "structure": {"cell": {"a": 7.603, "b": 7.31, "c": 7.568, "beta": 116.41}, "sites": [["V", "4a", 0, 0.1266, 0], ["V", "4a", 0.2024, 0.2708, 0.7061], ["O", "4a", 0.1191, 0.2632, 0.9038], ["O", "4a", 0.1623, -0.0197, 0.1732], ["O", "4a", 0.3306, 0.5039, 0.3222], ["O", "4a", 0.3906, 0.245, 0.6119], ["O", "4a", 0.5167, 0.1575, 0.0203]], "relaxed_in": "r²SCAN", "starting_structure": "a calculated one from the Open Quantum Materials Database"}, "ground_state": {"method": "r²SCAN", "program": "dft", "energy_above_hull_meV_per_atom": 15, "magnetic_order": "none"}, "notes_on_the_results": {"notes": ["Without the coupling, neither edge is a threefold level that lies clear of the other bands, so no split-off energy is given.", "Spins at the valence edge: the band's two branches lie within 1 meV of each other. Near the zone-boundary point k = (0.5, 0.5, −0.5) they have no splitting that is linear in k, or one with a coefficient under 0.05 eV Å.", "Spins at the conduction edge: the band's two branches lie within 1 meV of each other. Near Γ they have no splitting that is linear in k, or one with a coefficient under 0.05 eV Å.", "The remaining notes are on the crystal's structure and ground state.", "The crystal lies 15 meV per atom above another structure of this formula, one from our own calculations in space group P4/n."]}, "run_times": {"this_property": ["r²SCAN+SOC single point with band energies (14 atoms, 63 k-points, with a search for the band edges over many further k-points): 32 s on 16 vCPUs (AMD EPYC)."]}}